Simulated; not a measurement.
{"formula": "Ba5In4Te4S7", "space_group": "Imm2", "property": "the band gap in the modified Becke–Johnson potential, a semilocal stand-in for a hybrid", "method": {"name": "the mBJ potential, starting from the crystal as relaxed in r²SCAN+rVV10", "program": "VASP 6.6.1", "run_in": "mBJ", "in_general": "Tran and Blaha's potential (2009) is made for gaps. It is self-consistent on the ground state's structure and magnetic order, without spin–orbit coupling. In our tests against measured gaps, it erred by 0.2 eV without bias for 29 common s–p semiconductors, where r²SCAN was 0.55 too low. mBJ averaged 0.7 too low for wide-gap insulators, 0.4 for empty d shells and 1.3 for copper(I). Open d shells can be far off. VASP gives the potential and its levels, and our own scripts find the band edges.", "caveats": ["The authors of mBJ fitted its two parameters to the measured band gaps of 23 solids, and this crystal may have been among them."]}, "structure": {"cell": {"a": 4.391, "b": 39.104, "c": 7.361}, "sites": [["Ba", "2a", 0, 0, 0], ["Ba", "4d", 0, 0.1134, 0.1506], ["Ba", "4d", 0, 0.1846, 0.6505], ["In", "4d", 0, 0.302, 0.6298], ["In", "4d", 0, 0.4458, 0.0092], ["Te", "4d", 0, 0.0893, 0.6524], ["Te", "4d", 0, 0.2407, 0.0633], ["S", "2b", 0, 0.5, 0.1831], ["S", "4d", 0, 0.3418, 0.8835], ["S", "4d", 0, 0.3474, 0.3977], ["S", "4d", 0, 0.4476, 0.6744]], "relaxed_in": "r²SCAN+rVV10", "starting_structure": "a measured one from the Crystallography Open Database"}, "values": {"band_gap_in_mBJ_in_eV": 1.96, "excess_of_the_least_direct_gap_over_the_band_gap_in_mBJ_in_eV": 0}, "notes_on_the_results": {"notes": ["Band gap in mBJ, by VASP, on the structure that r²SCAN+rVV10 gave: 1.96 eV, direct, at Γ.", "The potential's strength c, which follows from the cell's mean of |∇ρ|/ρ, is 1.24. Becke and Johnson's own potential has c = 1.", "Band gap in r²SCAN+rVV10 itself, by our DFT code in the ground state: 1.66 eV, direct, at Γ."]}, "run_times": {"this_calculation": ["VASP, mBJ ground state and band-edge search (20 atoms, 36 k-points): 20 min on 16 vCPUs (AMD EPYC)."]}}